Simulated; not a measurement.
{"formula": "SnTe", "space_group": "Pnma", "property": "a calculation that gave no result", "of": {"calculation": "a search for hops corrected by DFT", "settings": {"ion": "Sn", "by": "interstitial", "directions": 3}}, "method": {"name": "a search for hops corrected by DFT, for the crystal as relaxed in r²SCAN+rVV10", "program": "UPET 0.3.1, and the DFT code"}, "caution": "The crystal's structure or ground state is in some doubt; see the notes after the results.", "structure": {"cell": {"a": 12.256, "b": 4.429, "c": 4.748}, "sites": [["Sn", "4c", 0.12, 0.25, 0.0922], ["Te", "4c", 0.358, 0.25, 0.0112]], "relaxed_in": "r²SCAN+rVV10", "starting_structure": "a calculated one from the Open Quantum Materials Database"}, "ground_state": {"method": "r²SCAN+rVV10", "program": "dft", "energy_above_hull_meV_per_atom": 13, "magnetic_order": "none"}, "notes_on_the_results": {"notes": ["No barrier is given for interstitial Sn in all three directions, since DFT didn't settle the saddle in 10 steps from the learned potential's structure. The search ran in the learned potential PET-MAD, in a supercell of 64 atoms that repeats every 13.0 Å, with the crystal's lattice held. The interstitial is made by adding Sn²⁺, against a uniform background charge. The crystal's gap is too narrow to tell whether the interstitial keeps that charge, or passes some of it to the bands. As the potential relaxes it in this supercell, without DFT, the interstitial can rest in several forms. Form A is at (0.03, 0.75, 0.12), with 3 Te at 2.94 to 3.43 Å and 3 Sn at 2.87 to 2.99 Å. Form B, which is 0.18 eV higher, is a pair of Sn atoms 2.86 Å apart that share one Sn site. Form C, which is 0.19 eV higher, is at (0.07, 0.25, 0.52), with 3 Te at 2.86 to 2.93 Å and 2 Sn at 2.93 to 2.99 Å. Form D, which is 0.27 eV higher, is a pair of Sn atoms 2.93 Å apart that share one Sn site. In r²SCAN+rVV10, form A is the lowest, and form D is 0.02 eV higher, form C is 0.11 eV higher and form B is 0.15 eV higher. Energies are counted from the interstitial's lowest form, and the potential's values, in the same supercell, are in brackets. Those values, all of the potential's other figures below and the lengths of the hops come from structures that the potential relaxed and DFT didn't. The interstitial's hop calculated in r²SCAN+rVV10 is one from form D to form B, in which 3 atoms move together, by 2.84, 1.61 and 1.37 Å, with its saddle at 0.85 eV (0.82). DFT's steps broke off before they had settled the saddle at 0.85 eV, so that energy is only the last step's, and is no result. The potential's own energies, on structures that it relaxed and DFT didn't, give 0.82 eV in this supercell. Taken as they stand, DFT's give a path in all three directions at 0.85 eV. That figure comes from a run that broke down, so it is no result. The path also needs 4 other kinds of hop, with lower saddles, which only the potential calculated. Within one search, any second potential only recalculates the energies, with no atom moved, and its figures aren't given here.", "The remaining notes are on the crystal's structure and ground state.", "The crystal lies 13 meV per atom above another structure of this formula, a measured one (COD 4031692) in space group Fm-3m.", "In r²SCAN+rVV10, a gap as narrow as this crystal's is often half the real one, or less."]}, "run_times": {"this_calculation": ["The learned potential PET-MAD, relaxations and nudged elastic bands for an interstitial's hops, then single points of the smaller cell in PET-OMat (65 atoms, at least 16 paths, minima and saddles relaxed again with 321 atoms): 2.0 h on 16 vCPUs (AMD EPYC).", "The learned potential PET-MAD, finite-difference Hessian to precondition DFT's steps, 5 runs (65 atoms): 33 to 53 s each on 4 vCPUs, summing to 3.2 min.", "r²SCAN+rVV10 single point, 21 runs (65 atoms, 4 k-points, charged cell): 20 to 35 s each on 16 vCPUs (AMD EPYC), summing to 8.5 min.", "Together these used 35 vCPU-hours."]}}